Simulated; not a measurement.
{"formula": "NaBa4Am3O12", "space_group": "Im-3m", "property": "band gap", "method": {"name": "HSE06, without phonons or spin–orbit coupling", "program": "our DFT code", "known_error": "We have no test on such magnets, and in our tests on four magnetic dioxides of actinides HSE06 missed the measured gap by 0.3 eV on average."}, "notes": ["With americium this gap may depend on the code: in our one test, of its diiodide, VASP's was 0.4 eV narrower than our DFT code's.", "Spin–orbit coupling, which is left out, splits a partly filled f shell, and may change this gap markedly.", "The remaining notes are on the crystal's structure and ground state.", "Nearly all the compounds of Am from which the hull is built are copies of like elements' compounds, so a missing competing phase is likelier than usual.", "A partly filled 5f shell has several states in r²SCAN, and a calculation can end in one that is up to 0.1 eV per atom above the lowest, with another gap and another ranking of the magnetic orders. In our tests against measurement, r²SCAN bound trivalent americium too weakly, by about 0.8 eV for each Am atom, and tetravalent by 0.4. So it can make americium divalent where it really isn't.", "r²SCAN puts the filled 5f levels of americium too high and the empty ones too low, so the real gap may be much wider than r²SCAN's, as it was by 1.5 to 2 eV in our tests of three dioxides.", "r²SCAN can choose the wrong magnetic order, or give one to a crystal that really has none."], "caution": "The crystal's structure or ground state is in some doubt; see the notes after the results.", "structure": {"cell": {"a": 8.656}, "sites": [["Na", "2a", 0, 0, 0], ["Ba", "8c", 0.25, 0.25, 0.25], ["Am", "6b", 0, 0.5, 0.5], ["O", "12d", 0.25, 0, 0.5], ["O", "12e", 0.2695, 0, 0]], "relaxed_in": "r²SCAN", "starting_structure": "a guess, made by putting other elements into another crystal's structure, with its cell estimated from like compounds, by learned potentials and a fit to DFT's volumes"}, "values": {"band_gap_eV": 3.22, "gap_type": null, "least_direct_gap_eV": null, "band_gap_with_spin_orbit_eV": null}, "ground_state": {"method": "r²SCAN", "program": "our DFT code", "energy_above_hull_meV_per_atom": 0, "band_gap_eV": 1.39, "band_gap_with_spin_orbit_eV": 1.09, "magnetic_order": "antiferromagnetic"}, "notes_on_the_results": {"notes": ["Whether the gap is direct is left open, since the calculated cell, of 40 atoms, is nearly 8 copies of a smaller one, whose bands it folds together.", "HSE06 with spin–orbit coupling isn't set up here for magnets. The change that the coupling makes in r²SCAN would leave a gap of 2.92 eV, but what it does to this partly filled shell there needn't hold in HSE06.", "The remaining notes are on the crystal's structure and ground state.", "The ground state's moments on americium are the spins alone, without the orbital moments that spin–orbit coupling brings. The real moments on americium, and their order, may be quite different, or they may vanish.", "The ground state's band edges weren't searched for again with spin–orbit coupling, so its gap with that may be too wide."]}, "run_times": {"this_property": ["Our DFT code, HSE06 single point with band energies, 2 runs (40 atoms, 3×3×3 k-mesh, bands at 3 k-points, spin-polarised): 9.2 to 10 min each on 32 vCPUs (Intel Xeon).", "Our DFT code, PBEsol+U single point, 2 runs (40 atoms, 4 k-points, spin-polarised): 20 to 22 s each on 4 vCPUs (Intel Xeon).", "Our DFT code, PBEsol+U search for the lowest filling of the orbitals (40 atoms, 4 k-points, spin-polarised, light settings): 32 s on 4 vCPUs (Intel Xeon).", "Together these used 10 vCPU-hours."]}}